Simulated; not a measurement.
{"property": "adsorption energy", "adsorbate": "AcOH", "adsorbate_name": "acetic acid", "adsorbate_formula": "C2H4O2", "surface": "bare MgO(100)", "series": ["Adsorption of AcOH on bare oxides, changing the oxide"], "definition": "The energy of the slab with one adsorbate, less those of the relaxed clean slab and the free adsorbate, so that a negative one means binding. It has no zero-point, thermal or spin–orbit term.", "method": "Plane-wave PAW DFT, with a dipole correction and Gaussian smearing of 0.01 eV, extrapolated to none. r²SCAN+rVV10 relaxed the slabs at a cutoff of 570 eV with the Γ point. rev-vdW-DF2, RPBE-D3, HSE06-D3 and ωB97M-V are self-consistent single points on those structures, at 510 eV (570 for ωB97M-V). D3 is the dftd3 library's, with zero damping for RPBE and Becke–Johnson damping for HSE06. The free adsorbate is in a box, at Γ. The DFT code's cutoffs are the middle of a smooth edge, and its single points have its search for lower electronic states. The slab's runs have no spin, and that with the adsorbate was tested for a magnetic state.", "slab": "The slab was cut from the bulk crystal, with 3 planes, of which the lowest is held. Its back is bare and relaxed. Its cell has 48 Mg and 48 O, and one adsorbate on one side, which is 0.71 per nm².", "search": "The learned potential PET-MAD with D3 and another learned potential proposed poses from 240 starts and 48 further moves. DFT took a few steps in 12 trials, and went on to relax 7. The search was for the whole molecule, and didn't look for its reactions, whose products may lie much lower. Starts were put in contact, so a barrier may lie between the gas and a structure here.", "known_errors": "Against 25 measured energies of small molecules on bare MgO, TiO₂ and ZnO, r²SCAN+rVV10 passed our check. It missed them by 0.12 eV on average (20% of their mean), always binding too strongly, and changes between like cases by 0.08 eV (23%). The other methods' errors in the energies were 9% in rev-vdW-DF2, 17% in RPBE-D3, 24% in HSE06-D3 and 19% in ωB97M-V. In 76 adsorptions of molecules on silicon and, less often, its oxide and nitride, mostly weak ones, the mean differences from our values corrected to CCSD(T) were 8% (0.05 eV) for r²SCAN+rVV10, 10% for rev-vdW-DF2, 12% for ωB97M-V, 15% for RPBE-D3 and 17% for HSE06-D3. In 70 random cases, two searches that were at least as thorough as this one differed by over 0.05 eV in five (by up to 1.2 eV, or about 50%), and in a sixth only one of them found a minimum with the molecule whole. So a lower structure is missed in a few per cent or more. In 25 cases, 1.3 to 2 times the area moved the energy by 0.02 eV on average (1%), and 0.19 at most. In 27 cases on nine crystalline faces, a slab half as thick again moved it by 0.01 eV on average (1%) and 0.08 at most, but on rutile TiO₂(110) the thickness moved it by up to 0.3 eV (12%).", "adsorption_energy_eV": {"r²SCAN+rVV10": -0.62, "rev-vdW-DF2": -0.49, "RPBE-D3": -0.52, "HSE06-D3": -0.66, "ωB97M-V": -0.61}, "agreement": "The 5 functionals agree on the sign. They span 0.17 eV, or 27% of r²SCAN+rVV10's value.", "lower_product_from_another_start": {"about": "So in r²SCAN+rVV10 the whole adsorbate is at best metastable. The barrier to this wasn't calculated and may be high, and other products may lie lower.", "binding": "It is split into C2H3O2 (bonded to the surface's Mg) and H (bonded to the surface's O). Within the adsorbate 1 O–H bond opened.", "energy_from_the_same_zero_eV": {"r²SCAN+rVV10": -1.63, "rev-vdW-DF2": -1.35, "RPBE-D3": -1.36, "HSE06-D3": -1.67, "ωB97M-V": -1.57}}, "log10_of_the_desorption_rate_per_s": {"about": "Only an estimate, which takes the binding energy for the barrier. Its prefactor of 1e16 per second is assumed, and could be off by two or three powers of ten. Each 0.1 eV of error in the energy is about another, and r²SCAN+rVV10 mostly binds too strongly, so the true rate is probably higher, and may lie outside the range. A reaction may come first.", "150 °C": {"r²SCAN+rVV10": 9, "range_over_the_functionals": [8, 10]}, "300 °C": {"r²SCAN+rVV10": 11, "range_over_the_functionals": [10, 12]}}, "in_r²SCAN+rVV10": {"geometry": {"about": "A bond here is a distance within 0.4 Å of the sum of two covalent radii, or 0.3 Å with H.", "binding": "1 of its O is bonded to 1 Mg of the surface.", "bonds_to_the_surface": {"adsorbate O (which had bonds to 1 C) to surface Mg (which had bonds to 5 O)": {"ang": [2.17], "bond_index_ICOBI": [0.1]}}, "height_of_its_lowest_O_over_the_outermost_Mg_and_O_ang": 2.28, "its_most_changed_bonds_free_and_adsorbed_ang": {"C–O": [[1.356, 1.341], [1.203, 1.214]], "C–C": [[1.496, 1.488]], "C–H": [[1.09, 1.094], [1.091, 1.094], [1.085, 1.086]]}, "largest_move_in_the_slab_but_for_H_ang": {"Mg": 0.13}, "shortest_distance_to_its_periodic_images_ang": 8.52}, "parts_of_the_energy_eV": {"straining_the_slab": 0.1, "straining_the_adsorbate": 0.03, "joining_the_two_in_those_shapes": -0.75}, "rVV10's_term_within_the_whole_eV": -0.2, "bader_charges_e": {"net_on_the_adsorbate's_atoms": -0.04, "at_its_closest_bonds_before_and_after": {"adsorbate O (which had bonds to 1 C)": [-1.23, -1.29], "surface Mg (which had bonds to 5 O)": [1.74, 1.76]}}, "dipole_of_the_free_adsorbate_debye": 1.77, "shift_of_the_vacuum_level_on_adsorption_eV": -0.54, "other_relaxed_structures": [{"binding": "2 of its O are each bonded to 1 Mg of the surface; 1 of its C is bonded to 1 O of the surface.", "closest_bonds": ["adsorbate O (which had bonds to 1 C) to surface Mg (which had bonds to 5 O), 2.02 Å", "adsorbate O (which had bonds to 1 C and 1 H) to surface Mg (which had bonds to 5 O), 2.06 Å"], "energy_from_the_same_zero_eV": -0.55}], "structure": {"about": "In Å, from the slab's nearest atom, with z along the outward normal.", "cell_ang": [[11.866, 0.0, 0.0], [0.0, 11.866, 0.0], [0.0, 0.0, 25.0]], "adsorbate": ["C -2.19 0.04 2.91", "C -0.71 -0.03 3.07", "O 0.10 -0.03 2.17", "O -0.32 -0.10 4.35", "H -2.41 0.91 2.28", "H -2.71 0.10 3.86", "H -2.50 -0.85 2.35", "H 0.65 -0.14 4.34"], "nearest_atoms_of_the_slab": ["Mg 0.00 0.00 0.00", "O -1.51 1.50 -0.09", "Mg -2.98 0.00 -0.16", "O -1.51 -1.50 -0.09", "O 1.49 -1.50 -0.11", "O 1.48 1.50 -0.11", "O -4.46 1.48 -0.09", "O -4.46 -1.48 -0.09", "Mg -2.98 2.97 -0.15", "Mg -2.98 -2.97 -0.15", "Mg 2.95 0.00 -0.14", "Mg -0.01 -2.96 -0.14", "Mg -0.01 2.96 -0.14"]}}, "orbital_levels_from_the_vacuum_eV": {"about": "A thin slab's edges differ from a thick crystal's, and may be those of either face. An empty level within 1.2 eV of the vacuum is left out.", "r²SCAN+rVV10": {"clean_slab_over_the_whole_zone": {"highest_filled": -5.45, "lowest_empty": -1.36}, "free_adsorbate": {"highest_filled": -6.82}, "with_the_adsorbate_on_the_mesh": {"highest_filled": -4.91, "shares_of_those_on_the_adsorbate": [0.0]}}, "HSE06": {"clean_slab_over_the_whole_zone": {"highest_filled": -6.1, "lowest_empty": -1.22}, "free_adsorbate": {"highest_filled": -7.8}, "with_the_adsorbate_on_the_mesh": {"highest_filled": -5.57, "shares_of_those_on_the_adsorbate": [0.0]}}}, "runs_below": "They are those on the slab with its adsorbate, and any that ran out of memory. The references' had like inputs, and are left out with their warnings. The first steps were stopped after six on purpose, which the DFT code can call a failure.", "run_times": ["relaxations with a learned potential, and not DFT (104 atoms): 28 s on one shared H100.", "search for poses with the learned potential PET-MAD-S 1.6.0 and D3 (104 atoms): 961 s on 16 vCPUs (AMD EPYC).", "r²SCAN+rVV10 first steps from several poses in the DFT code, 4 runs (104 atoms): 173 to 362 s each on 8 vCPUs (AMD EPYC).", "r²SCAN+rVV10 relaxation, 6 runs (104 atoms): 92 to 277 s each on 8 vCPUs (AMD EPYC).", "r²SCAN+rVV10 single point, 3 runs (104 atoms): 119 to 181 s each on 8 vCPUs (AMD EPYC, Intel Xeon).", "rev-vdW-DF2 and RPBE single points, 2 runs (104 atoms): 39 to 53 s each on 8 vCPUs (AMD EPYC, Intel Xeon).", "HSE06 single point (104 atoms): 17 s on one H100.", "ωB97M-V single point, 2 runs (104 atoms): 17 to 18 s each on one H200.", "HSE06 single point (104 atoms): 17 s on one H200."]}